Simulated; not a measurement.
{"formula": "Zr5Sn3O", "space_group": "P6_3/mcm", "property": "optical response and colour of a metal", "method": {"name": "r²SCAN", "program": "dft", "known_error": "In our tests on 21 metals, its reflectance near 633 nm missed the measured one by 4 percentage points in the median, but by 19 to 28 in copper, TiN and AuAl₂, and in an earlier test by 38 in VN."}, "notes": ["The spectrum is that of independent particles, without local fields or spin–orbit coupling. The free electrons' damping isn't calculated, but taken as 0.1 eV. The transitions between bands are smeared by 0.1 eV, and their lifetimes, which would smooth peaks and dips, are left out.", "A reflectance is a flat surface's at normal incidence, and the colour is that of its mirror reflection in daylight. They and ε are means over polarisations. The film is free-standing and has that mean ε, and the sunlight is AM1.5G. The sphere is far smaller than the wavelength, and a value for a range is a mean over photon energy.", "The lowest plasmon is taken as the first energy at which ε₁ rises through zero with an ε₂ under 2, or under 5 if that zero is sharp. The strongest peak of energy loss can lie far higher. Over 8 eV ε₁ often grazes zero, so the plasmon can be many eV wide, and another zero could have counted. Its energy hasn't been tested against measurement."], "values": {"unscreened_plasma_energy_of_free_electrons_eV": 2.84, "least_unscreened_plasma_energy_over_polarisations_eV": 2.19, "polarisation_of_plasmon_and_onset": "along c", "lowest_plasmon_eV": 16.17, "interband_onset_eV": null, "reflectance_percent": {"450 nm": 47, "550 nm": 47, "633 nm": 50, "650 nm": 49}, "permittivity_at_633_nm": {"ε1": 6.4, "ε2": 21}, "interband_ε2": {"0.5 eV": 51, "0.75 eV": 30, "1 eV": 21, "1.25 eV": 19, "1.5 eV": 18, "2 eV": 20, "3 eV": 14, "5 eV": 9.8}, "colour_CIELAB": {"L*": 75, "a*": 2, "b*": 1, "C*": 2}, "sunlight_absorbed_by_an_opaque_piece_percent": 49, "daylight_through_a_10_nm_film_percent": 25, "width_of_hyperbolic_range_eV": 0.0, "absorption_of_a_small_sphere_in_water_um2_per_um3": {"400 to 700 nm": 13, "700 to 1350 nm": 5.7}, "mean_interband_ε2_from_800_to_2500_nm": 25}, "structure": {"cell": {"a": 8.449, "c": 5.752}, "sites": [["Zr", "4d", "1/3", "2/3", 0], ["Zr", "6g", 0.2302, 0, 0.25], ["Sn", "6g", 0.5976, 0, 0.25], ["O", "2b", 0, 0, 0]], "relaxed_in": "r²SCAN", "starting_structure": "a calculated one from the Materials Project"}, "ground_state": {"method": "r²SCAN", "program": "dft", "energy_above_hull_meV_per_atom": 13, "magnetic_order": "none"}, "notes_on_the_results": {"notes": ["The free electrons' plasma energy is 2.84 eV (2.2 across c and 3.8 along c). The plasmon is given for light polarised along c, where the crystal conducts best. That polarisation's ε₁ first rises through zero at 1.12 eV, but with an ε₂ of 17 that is too damped to count as a plasmon. The lowest zero that is sharp, or has little loss, is the plasmon at 16.17 eV.", "For light polarised along c, the ε₂ of the transitions between bands is already over 1 at 0.3 eV, the lowest energy that is looked at, so no onset is given. A clear window, in which it stays under 1 just above the plasmon, is looked for only where the plasmon lies under 5 eV.", "At 633 nm, depending on the polarisation, it reflects 47% across c and 56% along c, a contrast of 9 points.", "The absorption of a small sphere of it in water has no strong, clear peak between 0.5 and 5 eV, but rises to 49 μm² per μm³ by 5 eV. The sphere's plasmon needs ε₁ near −3.5 and a small ε₂.", "From 4.52 eV to 5.51 eV, ε₁ is negative for one polarisation and positive for another, and that is the widest of several such stretches. But to count as hyperbolic it has to be larger in size than ε₂ in both, and no such range is 0.05 eV wide. Within that stretch it comes nearest at 4.67 eV, where ε is 1.4 + 11i across c and −1.7 + 12i along c."]}, "run_times": {"this_property": ["r²SCAN single point with independent-particle optics (18 atoms, 200 k-points, 152 empty bands): 6.6 min on one H100 GPU."]}}